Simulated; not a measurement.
{"formula": "DyZn12", "space_group": "I4/mmm", "property": "surface energy and work function", "of": {"face": "(1 1 0)", "terminations": ["half a plane of Zn, with 2 Zn at 0.90 Å and 2 Zn at 1.80 Å beneath it as cut", "half a plane of Zn, with 2 Zn at 0.84 Å and DyZn2 at 2.19 Å beneath it as cut"]}, "method": {"name": "r²SCAN on a slab", "program": "our DFT code", "known_error": "In our r²SCAN tests, work functions were 0.2 eV too low on average and up to 0.7 (37 faces of 16 crystals), and five elements' mean surface energies within 21% of measurement; compounds' are untested."}, "notes": ["The surface stress is rough: in our test on one face of a metal, it went from 0.8 to 1.9 N/m with the mesh and the thickness.", "The cut leaves half of one plane on each side, and a face that ends in a whole plane can have very different values.", "The cut breaks 56.9 Zn–Zn (2.55 to 3.13 Å) and 9.5 Dy–Zn (3.10 to 3.35 Å) bonds per nm², for the two new faces together.", "The slab's two sides differ, so its energy and stress are their means, and any pair of numbers is in the order of the terminations.", "The slab is bare and stoichiometric. A learned potential (PET-OMat) chose its cut and starting positions, from which r²SCAN relaxed it, with its middle held. A reconstruction may have been missed, and no other thickness was tried.", "The remaining notes are on the crystal's structure and ground state.", "Dy is calculated as trivalent, with its 4f electrons held in the core, so their moment and levels are left out. Its PAW file is pslibrary's, regenerated with an added f projector that was set by agreement with VASP."], "values": {"mean_surface_energy_J_per_m2": 1.29, "work_function_eV": [4.42, 4.28], "mean_tensile_surface_stress_averaged_over_directions_N_per_m": 1.5, "outer_atoms_move_out_from_slab_middle_A": [{"Zn": -0.23}, {"Zn": -0.25}]}, "structure": {"cell": {"a": 8.745, "c": 5.115}, "sites": [["Dy", "2a", 0, 0, 0], ["Zn", "8f", 0.25, 0.25, 0.25], ["Zn", "8i", 0.3544, 0, 0], ["Zn", "8j", 0.2823, 0.5, 0]], "relaxed_in": "r²SCAN", "starting_structure": "a calculated one from the Materials Project", "slab": {"atoms": 52, "thickness_A": 12.4, "surface_cell": {"a": 6.69, "b": 9.85, "gamma": 73.6}}}, "ground_state": {"method": "r²SCAN", "program": "our DFT code", "energy_above_hull_meV_per_atom": 0, "magnetic_order_without_4f_moments": "none"}, "notes_on_the_results": {"notes": ["Another cut of this face gives 1.34 J/m², as the mean of its two sides.", "Another cut of this face gives 1.36 J/m², as the mean of its two sides.", "Another cut of this face gives 1.32 J/m²."]}, "run_times": {"this_property": ["The learned potential PET-OMat, first guess at the structure, which DFT may not use (13 atoms): 8 s on 4 vCPUs (AMD EPYC).", "The learned potential PET-OMat, screening and relaxations of candidate slabs, 3 runs (at most 112 atoms): from 1.7 min (1 face) to 4.4 min (12 faces) on 16 vCPUs, summing to 7.9 min.", "Our DFT code, r²SCAN relaxation in a fixed cell, 8 runs (cell with vacuum): from 46 s (39 atoms, 36 k-points, 5 steps) to 3.9 min (78 atoms, 20 k-points, 5 steps) on 16 vCPUs, summing to 14 min.", "Our DFT code, r²SCAN single point, 15 runs: from 12 s (13 atoms, 11×11×11 k-mesh) to 4.1 min (39 atoms, 81 k-points, cell with vacuum) on 16 vCPUs, summing to 25 min.", "Together these used 13 vCPU-hours.", "These runs were for 8 cuts of its faces together."]}}